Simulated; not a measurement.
{"formula": "BaSn4Bi", "space_group": "Immm", "property": "relaxed structure and formation energy", "method": {"name": "r²SCAN", "program": "dft", "known_error": "On alloys and other crystals with few anions or none in our tests, it missed measured formation enthalpies by 0.05 eV per atom and volumes by 1.5% on average. Its competing phases and elements may have used any of our builds. Put on one zero, their energies agreed within 0.13 meV per atom in nine of ten, but about one magnetic run in fifty ended in another state."}, "notes": ["A learned potential took the relaxation's first steps, and DFT finished it. No distortion of lower symmetry was looked for, except any that an order of spins or orbitals brings, so the crystal may be unstable against one.", "The values with spin–orbit coupling rest on a further run, with no atom moved. All the others leave it out.", "The hull is built from a list of measured and predicted phases of these elements, in the same method. Most of those were relaxed by a learned potential and then loosely by DFT, which in a few left the potential's cell as it was.", "Without spin–orbit coupling, which lowers free atoms of Tl, Pb, Bi and Po, the cohesive energy is too high.", "The states at the Fermi level are averaged over about 0.1 eV.", "The formation energy is relative to bcc Ba, grey Sn and rhombohedral Bi.", "Our list of phases has no other structure of this formula, so none was compared.", "r²SCAN puts grey tin, the reference for Sn, about 0.1 eV per atom too far below white tin, the metal (against the real difference in Mehl et al., arXiv:2010.07168). So a metal's formation energy can be about 0.1 eV too high for each Sn atom, as our fit to measured intermetallics also finds, with a wide scatter. That changes its energy above the hull only where elemental Sn is a competing phase."], "values": {"formation_energy_eV_per_atom": -0.3, "energy_above_hull_meV_per_atom": 75, "cohesive_energy_eV_per_atom": 3.19, "band_gap_eV": 0.0, "states_at_fermi_level_per_eV_per_atom": 0.52, "unenhanced_sommerfeld_coefficient_mJ_per_K2_per_mol_of_atoms": 1.23, "density_g_per_cm3": 7.12, "volume_Å3_per_atom": 31.92, "magnetic_order": "none", "formation_energy_with_spin_orbit_eV_per_atom": -0.302, "band_gap_with_spin_orbit_eV": 0.0, "states_at_fermi_level_with_spin_orbit_per_eV_per_atom": 0.52, "dimensions_of_bonding": 3, "is_polar": false, "nearest_neighbours_Å": {"Sn–Sn": 2.93, "Sn–Bi": 3.35, "Ba–Bi": 3.69}, "neighbours": {"Ba": "2 Bi at 3.69 Å and 12 Sn (8 at 3.74 and 4 at 3.94 Å)", "Sn": "3 Sn (1 at 2.93 and 2 at 3.02 Å), 2 Bi at 3.35 Å and 3 Ba (2 at 3.74 and 1 at 3.94 Å) [1 more Sn at 3.80 Å]", "Bi": "8 Sn at 3.35 Å and 2 Ba at 3.69 Å"}, "lowest_mixture_of_other_formulas": [{"formula": "Sn", "share_of_atoms": 0.556}, {"formula": "Ba2Bi3", "space_group": "Immm", "share_of_atoms": 0.278, "formation_energy_eV_per_atom": -0.936, "structure_is_from": "the Materials Project"}, {"formula": "BaSn2", "space_group": "P-3m1", "share_of_atoms": 0.167, "formation_energy_eV_per_atom": -0.696, "structure_is_from": "the Materials Project"}], "energy_above_that_mixture_meV_per_atom": 75}, "structure": {"cell": {"a": 4.67, "b": 7.375, "c": 11.124}, "sites": [["Ba", "2a", 0, 0, 0], ["Sn", "8l", 0, 0.1984, 0.3294], ["Bi", "2d", 0.5, 0, 0.5]], "relaxed_in": "r²SCAN", "before_relaxation": {"source": "a calculated one from the Alexandria database", "space_group": "Immm", "cell": {"a": 4.815, "b": 7.409, "c": 10.823}, "sites": [["Ba", "2a", 0, 0, 0], ["Sn", "8l", 0, 0.2011, 0.3341], ["Bi", "2d", 0.5, 0, 0.5]]}}, "notes_on_the_results": {"notes": ["The relaxed crystal is itself among the listed phases, one from Alexandria.", "No moments survive from a start with parallel spins."]}, "run_times": {"relaxation_and_ground_state": ["The learned potential PET-MAD, first guess at the structure, which DFT may not use (6 atoms): 18 s on 4 vCPUs (AMD EPYC).", "r²SCAN single point, 4 runs (6 atoms): from 7 s (192 k-points, light settings) to 22 s (540 k-points) on 4 vCPUs (AMD EPYC), summing to 52 s.", "r²SCAN relaxation, 2 runs (6 atoms, 5 steps): 11 s (256 k-points) and 15 s (540 k-points) on 16 vCPUs (AMD EPYC).", "r²SCAN single point with band energies (6 atoms, 288 k-points, bands at 193 k-points): 14 s on 16 vCPUs (AMD EPYC).", "r²SCAN single point with density of states (6 atoms, 128 k-points, 1,024-point k-mesh for the density of states): 24 s on 4 vCPUs (AMD EPYC).", "r²SCAN+SOC single point with density of states (6 atoms, 128 k-points, 1,024-point k-mesh for the density of states): 28 s on 16 vCPUs (AMD EPYC).", "Together these used 24 vCPU-minutes."]}}